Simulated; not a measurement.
{"formula": "TiRhAu", "space_group": "Imm2", "property": "relaxed structure and formation energy", "method": {"name": "r²SCAN", "program": "our DFT code", "known_error": "On alloys and other crystals with few anions or none in our tests, it missed measured formation enthalpies by 0.05 eV per atom and volumes by 1.5% on average. Its competing phases and elements may have used any of our builds. Put on one zero, their energies agreed within 0.13 meV per atom in nine of ten, but about one magnetic run in fifty ended in another state."}, "notes": ["A learned potential took the relaxation's first steps, and DFT finished it. No distortion of lower symmetry was looked for, except any that an order of spins or orbitals brings, so the crystal may be unstable against one.", "The values with spin–orbit coupling rest on a further run, with no atom moved. All the others leave it out. In our tests on six compounds, our DFT code and VASP differed by 0.01 eV per atom on average in the coupling's effect on the formation energy.", "The hull is built from a list of measured and predicted phases of these elements, in the same method. Most of those were relaxed by a learned potential and then loosely by DFT, which in a few left the potential's cell as it was.", "In our tests the cohesive energies of 22 transition metals missed by 0.4 eV per atom on average, and a compound carries its elements' errors in proportion.", "The states at the Fermi level are averaged over about 0.1 eV.", "The formation energy is relative to ω-Ti (lower in r²SCAN than its usual form), fcc Rh and fcc Au.", "Our list of phases has no other structure of this formula, so none was compared."], "values": {"formation_energy_eV_per_atom": -0.621, "energy_above_hull_meV_per_atom": 26, "cohesive_energy_eV_per_atom": 5.14, "band_gap_eV": 0.0, "states_at_fermi_level_per_eV_per_atom": 0.45, "unenhanced_sommerfeld_coefficient_mJ_per_K2_per_mol_of_atoms": 1.07, "density_g_per_cm3": 12.29, "volume_Å3_per_atom": 15.67, "magnetic_order": "none", "formation_energy_with_spin_orbit_eV_per_atom": -0.637, "band_gap_with_spin_orbit_eV": 0.0, "states_at_fermi_level_with_spin_orbit_per_eV_per_atom": 0.46, "dimensions_of_bonding": 3, "is_polar": true, "nearest_neighbours_Å": {"Ti–Rh": 2.58, "Rh–Au": 2.78}, "neighbours": {"Ti": "5 Rh (4 at 2.58 and 1 at 3.29 Å), 5 Au (4 at 2.80 and 1 at 2.88 Å) and 4 Ti (2 at 3.09 and 2 at 3.40 Å)", "Rh": "5 Ti (4 at 2.58 and 1 at 3.29 Å), 5 Au (1 at 2.78 and 4 at 2.86 Å) and 2 Rh at 3.09 Å", "Au": "5 Rh (1 at 2.78 and 4 at 2.86 Å), 5 Ti (4 at 2.80 and 1 at 2.88 Å) and 2 Au at 3.09 Å"}, "lowest_mixture_of_other_formulas": [{"formula": "Ti3Rh5", "space_group": "Pbam", "share_of_atoms": 0.444, "formation_energy_eV_per_atom": -0.838, "structure_is_from": "the Materials Project"}, {"formula": "TiAu2", "space_group": "Cmcm", "share_of_atoms": 0.333, "formation_energy_eV_per_atom": -0.489, "structure_is_from": "our own calculations"}, {"formula": "TiRhAu2", "space_group": "P4/nmm", "share_of_atoms": 0.222, "formation_energy_eV_per_atom": -0.501, "structure_is_from": "Alexandria"}], "energy_above_that_mixture_meV_per_atom": 26}, "structure": {"cell": {"a": 3.093, "b": 3.399, "c": 8.94}, "sites": [["Ti", "2a", 0, 0, 0], ["Rh", "2a", 0, 0, 0.3677], ["Au", "2a", 0, 0, 0.6781]], "relaxed_in": "r²SCAN", "before_relaxation": {"source": "a calculated one from the Alexandria database", "space_group": "Imm2", "cell": {"a": 3.123, "b": 3.409, "c": 9.047}, "sites": [["Ti", "2a", 0, 0, 0], ["Rh", "2a", 0, 0, 0.3683], ["Au", "2a", 0, 0, 0.6777]]}}, "notes_on_the_results": {"notes": ["No lower state came from starting with parallel or opposed spins."]}, "run_times": {"relaxation_and_ground_state": ["The learned potential PET-MAD, first guess at the structure, which DFT may not use (3 atoms): 10 s on 4 vCPUs (Intel Xeon).", "Our DFT code, r²SCAN single point, 10 runs: from 7 s (3 atoms, 720 k-points, light settings) to 29 s (6 atoms, 400 k-points, spin-polarised, light settings) on 4 vCPUs (AMD EPYC), summing to 2.8 min.", "Our DFT code, r²SCAN relaxation (3 atoms, 768 k-points, 8 steps): 24 s on 4 vCPUs (AMD EPYC).", "Our DFT code, r²SCAN relaxation (3 atoms, 4,500 k-points, 8 steps): 23 s on 16 vCPUs (AMD EPYC).", "Our DFT code, r²SCAN single point with band energies (3 atoms, 972 k-points, bands at 692 k-points): 22 s on 4 vCPUs (AMD EPYC).", "Our DFT code, r²SCAN single point with density of states (3 atoms, 3,087 k-points): 24 s on 4 vCPUs (AMD EPYC).", "Our DFT code, r²SCAN+SOC single point with density of states (3 atoms, 3,087 k-points): 24 s on 16 vCPUs (AMD EPYC).", "Together these used 29 vCPU-minutes."]}}